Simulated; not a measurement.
{"formula": "Mg3HfCu8", "space_group": "P3m1", "property": "electric field gradients and quadrupole couplings", "method": {"name": "r²SCAN", "program": "dft", "known_error": "In our tests on 74 crystals, 83 quadrupole couplings of various elements lay typically 10% from the measured ones, and within 25% four times in five, though small ones can be far off."}, "notes": ["The gradients are for atoms at rest. Vzz is the tensor's principal value of largest size. A coupling is the size of eQVzz/h, for the isotope's tabulated quadrupole moment Q (Stone, IAEA, INDC(NDS)-0833, 2021). A site's number counts its element's sites in the structure's order.", "Spin–orbit coupling is left out, which can move the gradients at and beside Hf. In our tests it moved some heavy elements' by next to nothing, and Bi's in Bi₂Se₃ by over half."], "caution": "Some of these results are doubtful; see the notes after them.", "structure": {"cell": {"a": 4.936, "c": 7.996}, "sites": [["Mg", "1a", 0, 0, 0], ["Mg", "1a", 0, 0, 0.3718], ["Mg", "1b", "1/3", "2/3", 0.4831], ["Hf", "1b", "1/3", "2/3", 0.865], ["Cu", "1c", "2/3", "1/3", 0.4327], ["Cu", "1c", "2/3", "1/3", 0.9306], ["Cu", "3d", 0.4981, 0.5019, 0.1783], ["Cu", "3d", 0.8361, 0.1639, 0.6822]], "relaxed_in": "r²SCAN", "starting_structure": "a calculated one from the Alexandria database"}, "values": {"sites": {"Mg1": {"Vzz_1e21_V_per_m2": 0.63, "asymmetry": 0.0, "isotope": "25Mg", "quadrupole_coupling_size_MHz": 3.04, "highest_NQR_line_MHz": 0.911}, "Mg2": {"Vzz_1e21_V_per_m2": -0.08, "asymmetry": 0.0, "isotope": "25Mg", "quadrupole_coupling_size_MHz": 0.393, "highest_NQR_line_MHz": 0.118}, "Mg3": {"Vzz_1e21_V_per_m2": -0.47, "asymmetry": 0.0, "isotope": "25Mg", "quadrupole_coupling_size_MHz": 2.28, "highest_NQR_line_MHz": 0.684}, "Hf": {"Vzz_1e21_V_per_m2": -5.47, "asymmetry": 0.0, "isotope": "177Hf", "quadrupole_coupling_size_MHz": 445, "highest_NQR_line_MHz": 95.4}, "Cu1": {"Vzz_1e21_V_per_m2": -3.86, "asymmetry": 0.0, "Vzz_axis": "along c", "isotope": "63Cu", "quadrupole_coupling_size_MHz": 20.5, "highest_NQR_line_MHz": 10.3}, "Cu2": {"Vzz_1e21_V_per_m2": -3.75, "asymmetry": 0.0, "Vzz_axis": "along c", "isotope": "63Cu", "quadrupole_coupling_size_MHz": 20.0, "highest_NQR_line_MHz": 9.98}, "Cu3": {"Vzz_1e21_V_per_m2": -4.75, "asymmetry": 0.2, "Vzz_axis": "at right angles to c", "isotope": "63Cu", "quadrupole_coupling_size_MHz": 25.3, "highest_NQR_line_MHz": 12.7}, "Cu4": {"Vzz_1e21_V_per_m2": -3.74, "asymmetry": 0.03, "Vzz_axis": "at 30° to its shortest bond (to Cu)", "isotope": "63Cu", "quadrupole_coupling_size_MHz": 19.9, "highest_NQR_line_MHz": 9.94}}}, "ground_state": {"method": "r²SCAN", "program": "dft", "energy_above_hull_meV_per_atom": 4, "magnetic_order": "none"}, "notes_on_the_results": {"notes": ["By Löwdin's projections, Cu1's d orbitals hold 9.83 electrons, and dxy + dx²−y² − (dxz + dyz)/2 − dz² is +0.02, with z along the axis of Vzz; Cu2's d orbitals hold 9.74 electrons, and dxy + dx²−y² − (dxz + dyz)/2 − dz² is −0.02, with z along the axis of Vzz; Cu3's d orbitals hold 9.79 electrons, and dxy + dx²−y² − (dxz + dyz)/2 − dz² is +0.01, with z along the axis of Vzz. These counts move charge from anions to cations, so they compare only between sites with like neighbours, and to about 0.03 electron. A positive imbalance makes Vzz more positive, but uneven p orbitals, which aren't counted, often outweigh it.", "At Mg1, Mg2, Mg3 and Hf, a coarser mesh of k-points may change the gradient by up to a quarter, or by 0.04 × 10²¹ V/m² where it is small."]}, "run_times": {"this_property": ["r²SCAN single point with electric field gradients (12 atoms, 1,352 k-points): 39 s on 16 vCPUs (AMD EPYC).", "r²SCAN single point with electric field gradients (12 atoms, 700 k-points): 50 s on 4 vCPUs (AMD EPYC).", "r²SCAN single point (12 atoms, 700 k-points): 53 s on 4 vCPUs (AMD EPYC).", "Together these used 17 vCPU-minutes."]}}